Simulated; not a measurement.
{"series": "C adatoms on bare faces of compounds and semiconductors", "what_changes": "the substrate", "about": "These values are gathered from the members' own records, and the series may have further members that aren't given here. A pair of members is compared in the methods that have both. The methods disagree on it if two put it in opposite orders, each by more than any stated margin, and it's otherwise too close to tell if one is within that margin. Signs are counted likewise. A percentage is null where the mean size is within the margin. Agreement between methods doesn't show that they're right.", "quantities": [{"quantity": "barrier for hopping, in the easiest direction, in eV", "methods_and_checks": ["Plane-wave PAW in the DFT code. Sites and paths were searched on a learned potential that was corrected to each member's first method, and were converged in every semilocal one, while any hybrid's values are single points. A barrier for hopping is the highest saddle on the lowest route that was found from the adatom's lowest site to a copy of it, less that site's energy. On flat faces, mostly of metals, r²SCAN+rVV10's barriers have a median error of 26% against 87 measurements, which misses our mark of 20%. Only 9 of them weren't on metals."], "members": [{"member": "bare AlN(10-10)", "note": "Its own record lists a doubt.", "rev-vdW-DF2": 2.04, "PBEsol": 1.942}, {"member": "bare CoSi₂(111), ending in a Si–Co–Si trilayer", "rev-vdW-DF2": 0.665, "RPBE": 0.698}, {"member": "bare GaN(10-10)", "note": "Its own record lists a doubt, and the adatom is only metastable on the surface. A rearranged structure has an adsorption energy of -4.95 eV in r²SCAN+rVV10.", "rev-vdW-DF2": 2.533, "PBEsol": 2.395}, {"member": "bare MgO(100)", "note": "Its own record lists a doubt.", "rev-vdW-DF2": 1.152, "PBEsol": 1.159}, {"member": "bare NiAl(110)", "rev-vdW-DF2": 1.719, "RPBE": 1.676}, {"member": "bare NiSi(010), in the setting Pnma, whose b is the shortest axis", "note": "Its own record lists a doubt.", "rev-vdW-DF2": 1.091, "RPBE": 0.86}, {"member": "bare RuAl(110)", "note": "Its own record lists a doubt.", "rev-vdW-DF2": 1.65, "RPBE": 1.615}, {"member": "bare TaC(100)", "rev-vdW-DF2": 0.825, "RPBE": 0.944}, {"member": "bare TiC(100)", "rev-vdW-DF2": 1.219, "RPBE": 1.247}, {"member": "bare TiN(100)", "note": "Its own record lists a doubt.", "rev-vdW-DF2": 1.383, "RPBE": 1.32}, {"member": "bare TiN(111), ending in Ti", "note": "Its own record lists a doubt.", "rev-vdW-DF2": 0.996, "RPBE": 0.923}, {"member": "bare WC(0001), ending in W", "rev-vdW-DF2": 0.683, "RPBE": 0.622}, {"member": "bare ZrN(100)", "note": "Its own record lists a doubt.", "rev-vdW-DF2": 1.937, "RPBE": 1.876}, {"member": "bare tetragonal W₂N(001), of the β-Mo₂N type", "note": "Its own record lists a doubt, and the adatom is only metastable on the surface. A rearranged structure has an adsorption energy of -8.15 eV in rev-vdW-DF2.", "rev-vdW-DF2": 1.467, "RPBE": 1.124}, {"member": "bare α-Al₂O₃(0001)", "rev-vdW-DF2": 1.154, "PBEsol": 1.118}, {"member": "bare β-Mo₂N(001)", "note": "Its own record lists a doubt.", "rev-vdW-DF2": 2.558, "RPBE": 2.446}, {"member": "bare θ-TaN(0001), ending in Ta", "note": "Its own record lists a doubt.", "rev-vdW-DF2": 0.57, "RPBE": 0.548}], "agreement": {"margin": 0.02, "all methods": {"on_each_member's_sign": {"agree": 17, "disagree": 0}, "on_each_pair's_order": {"agree": 122, "disagree": 11, "too_close_to_tell": 3}}}}, {"quantity": "barrier for hopping, in any other direction, in eV", "methods_and_checks": ["Plane-wave PAW in the DFT code. Sites and paths were searched on a learned potential that was corrected to each member's first method, and were converged in every semilocal one, while any hybrid's values are single points. A barrier for hopping is the highest saddle on the lowest route that was found from the adatom's lowest site to a copy of it, less that site's energy. On flat faces, mostly of metals, r²SCAN+rVV10's barriers have a median error of 26% against 87 measurements, which misses our mark of 20%. Only 9 of them weren't on metals."], "members": [{"member": "bare AlN(10-10)", "note": "Its own record lists a doubt.", "rev-vdW-DF2": 2.476, "PBEsol": 2.382}, {"member": "bare GaN(10-10)", "note": "Its own record lists a doubt, and the adatom is only metastable on the surface. A rearranged structure has an adsorption energy of -4.95 eV in r²SCAN+rVV10.", "rev-vdW-DF2": 3.113, "PBEsol": 2.704}, {"member": "bare NiSi(010), in the setting Pnma, whose b is the shortest axis", "note": "Its own record lists a doubt.", "rev-vdW-DF2": 1.595, "RPBE": 1.47}], "agreement": {"margin": 0.02, "all methods": {"on_each_member's_sign": {"agree": 3, "disagree": 0}, "on_each_pair's_order": {"agree": 3, "disagree": 0}}}}, {"quantity": "adsorption energy, in eV"}]}